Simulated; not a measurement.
{"formula": "NiRh2B", "space_group": "Pnma", "property": "relaxed structure and formation energy", "method": {"name": "r²SCAN", "program": "dft", "known_error": "On magnetic metals in our tests, it missed measured formation enthalpies by 0.08 eV per atom and volumes by 2% on average. Its competing phases and elements may have used any of our builds. Put on one zero, their energies agreed within 0.13 meV per atom in nine of ten, but about one magnetic run in fifty ended in another state."}, "notes": ["A learned potential took the relaxation's first steps, and DFT finished it. No distortion of lower symmetry was looked for, except any that an order of spins or orbitals brings, so the crystal may be unstable against one.", "The hull is built from a list of measured and predicted phases of these elements, in the same method. Most of those were relaxed by a learned potential and then loosely by DFT, which in a few left the potential's cell as it was.", "In our tests the cohesive energies of 22 transition metals missed by 0.4 eV per atom on average, and a compound carries its elements' errors in proportion.", "The states at the Fermi level are averaged over about 0.1 eV.", "The formation energy is relative to ferromagnetic fcc Ni, fcc Rh and α-rhombohedral B.", "Our list of phases has no other structure of this formula, so none was compared.", "r²SCAN can give a metal moments that are too large, or that the real one lacks, and can choose the wrong order."], "values": {"formation_energy_eV_per_atom": -0.217, "energy_above_hull_meV_per_atom": 21, "cohesive_energy_eV_per_atom": 5.65, "band_gap_eV": 0.0, "states_at_fermi_level_per_eV_per_atom": 0.63, "unenhanced_sommerfeld_coefficient_mJ_per_K2_per_mol_of_atoms": 1.49, "density_g_per_cm3": 10.03, "volume_Å3_per_atom": 11.4, "magnetic_order": "ferromagnetic", "kind_of_order_is_decided_in_this_method": true, "net_moment_μB_per_formula_unit": 1.82, "dimensions_of_bonding": 3, "is_polar": false, "nearest_neighbours_Å": {"Rh–B": 2.17, "Ni–B": 2.26}, "neighbours": {"Ni": "2 B at 2.26 and 2.28 Å, 8 Rh (2 at 2.51, 2 at 2.54 and 4 at 2.56 Å) and 2 Ni at 2.83 Å", "Rh": "3 B (1 at 2.17, 1 at 2.20 and 1 at 2.21 Å), 4 Ni (1 at 2.51, 1 at 2.54 and 2 at 2.56 Å) and 7 Rh at 2.72 to 3.01 Å", "B": "6 Rh (2 at 2.17, 2 at 2.20 and 2 at 2.21 Å) and 2 Ni at 2.26 and 2.28 Å"}, "lowest_mixture_of_other_formulas": [{"formula": "Rh2B", "space_group": "P2_1/m", "share_of_atoms": 0.5, "formation_energy_eV_per_atom": -0.316, "structure_is_from": "our own calculations"}, {"formula": "Ni3B", "space_group": "Pnma", "share_of_atoms": 0.333, "formation_energy_eV_per_atom": -0.241, "structure_is_from": "the Materials Project"}, {"formula": "Rh", "share_of_atoms": 0.167}], "energy_above_that_mixture_meV_per_atom": 21}, "structure": {"cell": {"a": 5.661, "b": 5.65, "c": 5.701}, "sites": [["Ni", "4c", 0.002, 0.25, -0.001], ["Rh", "8d", 0.1657, 0.002, 0.6726], ["B", "4c", 0.1184, 0.25, 0.3777]], "relaxed_in": "r²SCAN", "before_relaxation": {"source": "a calculated one from the Alexandria database", "space_group": "Pnma", "cell": {"a": 5.527, "b": 5.616, "c": 6.025}, "sites": [["Ni", "4c", 0.0027, 0.25, 0.0026], ["Rh", "8d", 0.1549, 0.0052, 0.6757], ["B", "4c", 0.1348, 0.25, 0.3787]]}}, "run_times": {"relaxation_and_ground_state": ["The learned potential PET-OMat, first guess at the structure, which DFT may not use (16 atoms): 10 s on 4 vCPUs (AMD EPYC).", "r²SCAN single point, 2 runs (16 atoms): 30 s (54 k-points, spin-polarised) and 30 s (250 k-points, light settings) on 4 vCPUs (Intel Xeon).", "r²SCAN single point, 16 runs (spin-polarised): from 7 s (16 atoms, 250 k-points, light settings) to 2.6 min (32 atoms, 252 k-points) on 16 vCPUs, summing to 9.0 min.", "r²SCAN relaxation, 3 runs (spin-polarised): from 32 s (16 atoms, 200 k-points, 7 steps) to 97 s (32 atoms, 100 k-points, 6 steps) on 16 vCPUs (Intel Xeon), summing to 3.3 min.", "r²SCAN single point with band energies (16 atoms, 504 k-points, bands at 230 k-points, spin-polarised): 26 s on 16 vCPUs (AMD EPYC).", "Together these used 3.5 vCPU-hours."]}}